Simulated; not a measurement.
{"material": "amorphous Si₂N₂O", "defect": "Pb in place of Si", "method": "These results are calculated by density functional theory, in the hybrid HSE06 unless a key names another functional. The film is modelled by 6 periodic cells, with no surface, which were chosen from 32 for a low energy, a wide gap and few dangling bonds. First the learned potential PET-MAD-S 1.6 quenched 1 from the melt at about 60 K/ps, with springs to keep hot anions from pairing; learned NEP potentials quenched 5 from the melt at about 4 K/ps and a chosen density, with springs against gas molecules, and the learned PET-MAD-S 1.6 annealed those. r²SCAN then aged each by keeping whichever of over 100 local disturbances lowered it, and r²SCAN+rVV10 relaxed it to zero stress. Plain r²SCAN then relaxed its atoms once more. Each site is a random Si atom of a cell. The film only relaxes about the defect, and isn't melted or annealed with it, so an impurity that was there during growth may be bonded otherwise. Our plane-wave PAW DFT code relaxed each charge at fixed volume and spin, first in r²SCAN (500 eV) from distorted starts and from the neighbouring charges' structures, and then in HSE06 (450 eV) from the best of those, at the k-point (¼, ¼, ¼), with Γ too for the band edges. Spin–orbit coupling and zero-point motion are left out. Charged cells have Kumagai and Oba's correction, and vertical levels that of Gake et al., both in our own code, with the film's dielectric constants from perturbation theory in r²SCAN, at Γ in one to three of its cells.", "known_error": "In our tests, mostly on vacancies, H and main-group guests in oxides and nitrides, a site's thermodynamic level in HSE06 moved by 0.05 eV in VASP at the same structures (root mean square), by 0.2 in a cell four times as large, and by 0.2 with 60% more starts, which moved a mean of six sites by 0.1. Most hardly moved, and a few by 1 eV or more. Those starts moved HSE06's vertical levels by 0.4 eV, and formation energies in both HSE06 and r²SCAN by 0.2, apart from two sites in Si₃N₄. Where we compared them, HSE06's gaps of such cells lay from about 1.5 eV under measured ones (SiO₂ and AlN) to about 1 over (Nb₂O₅), so whether a level near an edge is in a real film's gap isn't settled.", "check_against_measurements": "We found no measured level of an identified defect in an amorphous nitride. In HSE06, eleven vertical levels in amorphous oxides were 0.9 eV from measured absorption, photoemission and detrapping energies (root mean square), which misses our bar of 0.6, though an absorption also has the attraction that these leave out. The error in a change was 1.2 eV, against 2.1 for predicting none. HSE06's thermodynamic levels in two silicate glasses failed against redox potentials in melts: under 80% of pairs were in order, and changes were worse than predicting none. A melt compensates each charge and these cells don't, and the errors follow the defect's charge, by about 1 eV for each unit.", "definitions": "A level is the Fermi level at which two relaxed charges are equal in energy, whatever barrier lies between them. A vertical level keeps the atoms of its first charge, and has no attraction between electron and hole. Each method's edges are its own highest filled and lowest empty levels of the same cell with nothing added. They can be tail states, and they and the film's own traps can lie on the miscoordinated atoms that a fast quench leaves. U is the level at which a charge gains an electron less that at which it loses one. It is given only at sites where every carrier is on or beside the defect, and the spin on the Pb changes in both steps with no bond between anions made or broken, so its mean needn't be the difference of the mean levels. A carrier counts as spread if under about half of it lies in a sphere of 15 atoms' volume. So small a cell can't hold a shallow, hydrogen-like state. A state with no unpaired electron is spin-restricted. Each method has its own state of each charge, which is the lowest that it found, except that one with a spread carrier has to be 0.7 eV lower to count, and one with a carrier trapped elsewhere 0.5 eV. Charges that weren't tried can be lower, as the film itself can trap further carriers. A bond is any contact within 0.45 Å of the covalent radii's sum that no third atom bridges at over 80°. Formation energies have the Fermi level at the method's own valence edge, and exchange atoms with fcc Pb and Si. They leave out what the glass itself gained, where undoing the defect shows a gain. If the Pb held all the change, its formal valence would be the charge plus 4. An atom's spin or share is that in its Voronoi cell.", "charges_tried": ["+1", "0", "−1", "−2"], "site": "3 of 6", "place_angstrom": [1.5, 4.24, 4.89], "bonds_of_the_Si_that_was_there_in_r2scan": "O at 1.67, N at 1.72, N at 1.72, N at 1.78 Å", "the_host_cells_atoms_by_number_of_bonds_in_r2scan": {"N": {"2": 1, "3": 42, "4": 1}, "O": {"2": 22}, "Si": {"4": 44}}, "structure_before_relaxing_made_from_the_r2scan_host": {"lattice_angstrom": [[10.882, 0.043, 0.028], [0.043, 10.531, -0.112], [0.028, -0.112, 10.928]], "positions_angstrom": {"N1": [3.54, 1.75, 7.59], "N2": [4.37, 1.35, 4.31], "N3": [6.91, 5.54, 5.62], "N4": [8.77, 7.48, 9.7], "N5": [7.25, 0.51, 3.97], "N6": [9.35, 7.92, 1.51], "N7": [2.83, 6.59, 3.69], "N8": [6.58, 8.0, 3.61], "N9": [4.87, 3.47, 5.88], "N10": [1.33, 0.74, 10.61], "N11": [2.66, 8.43, 6.0], "N12": [3.5, 10.51, 1.54], "N13": [9.22, 5.3, 0.28], "N14": [0.47, 10.29, 5.78], "N15": [8.69, 10.05, 10.65], "N16": [6.85, 6.48, 1.31], "N17": [10.92, 7.11, 3.71], "N18": [3.89, 5.09, 1.37], "N19": [2.04, 6.16, 10.32], "N20": [1.95, 9.88, 8.11], "N21": [6.34, 1.31, 6.62], "N22": [5.47, 5.63, 9.98], "N23": [1.88, 7.98, 1.6], "N24": [10.77, 5.55, 8.6], "N25": [2.93, 4.0, 3.85], "N26": [4.69, 7.68, 1.34], "N27": [8.09, 1.67, 8.77], "N28": [4.8, 7.43, 5.56], "N29": [6.72, 2.89, 4.08], "N30": [7.58, 9.65, 8.17], "N31": [2.05, 2.85, 5.73], "N32": [10.25, -0.04, 8.55], "N33": [5.35, 5.42, 3.75], "N34": [8.02, 5.11, 8.52], "N35": [9.54, 5.86, 6.01], "N36": [0.86, 2.49, 1.92], "N37": [0.3, 8.65, 10.29], "N38": [3.69, 9.12, 3.49], "N39": [1.55, 3.73, 10.6], "N40": [7.3, 3.44, 10.73], "N41": [10.88, 4.27, 4.09], "N42": [4.73, 9.72, 7.41], "N43": [5.84, 3.13, 8.7], "N44": [8.96, 3.05, 2.29], "O45": [6.29, 0.71, 10.39], "O46": [0.34, 7.77, 7.07], "O47": [1.95, 0.72, 3.89], "O48": [6.03, 8.27, 9.91], "O49": [2.86, 8.91, 10.51], "O50": [10.34, 1.63, 4.09], "O51": [3.95, 7.26, 8.25], "O52": [1.28, 5.48, 6.0], "O53": [9.19, 1.22, 6.46], "O54": [0.64, 2.01, 7.7], "O55": [7.22, 1.41, 1.57], "O56": [8.78, 5.78, 3.1], "O57": [8.95, 8.87, 4.18], "O58": [8.04, 3.49, 6.53], "O59": [10.03, 2.57, 10.71], "O60": [1.28, 5.42, 1.89], "O61": [6.84, 9.31, 5.75], "O62": [6.55, 7.17, 7.9], "O63": [6.74, 9.43, 1.44], "O64": [3.84, 0.51, 9.84], "O65": [0.08, 9.72, 2.98], "O66": [2.2, 4.15, 8.12], "Si67": [9.97, 5.73, 4.25], "Si68": [1.35, 4.88, 9.32], "Si69": [1.69, 7.78, 10.83], "Si70": [1.44, 6.79, 2.74], "Si71": [4.1, 8.18, 6.9], "Si72": [7.39, 8.16, 8.93], "Si73": [6.05, 1.45, 4.75], "Si74": [6.26, 7.97, 1.94], "Si75": [8.14, 5.13, 6.73], "Si76": [8.88, 3.58, 0.58], "Si77": [2.27, 5.05, 0.65], "Si78": [10.57, 2.9, 3.01], "Si79": [2.83, 0.15, 0.1], "Si80": [5.19, 6.1, 0.76], "Si81": [2.08, 2.7, 7.38], "Si82": [3.43, 8.73, 1.81], "Si83": [6.05, 4.27, 4.82], "Si84": [6.04, 6.73, 4.68], "Si85": [7.97, 2.02, 7.12], "Si86": [0.76, 10.09, 9.39], "Si87": [3.78, 5.25, 3.12], "Si88": [1.28, 9.05, 6.69], "Si89": [0.08, 6.16, 6.92], "Si90": [3.43, 7.88, 4.6], "Si91": [3.47, 0.17, 8.29], "Si92": [5.33, 7.04, 9.05], "Si93": [7.73, 2.02, 2.98], "Si94": [10.62, 0.82, 7.11], "Si95": [6.78, 2.12, 9.77], "Si96": [6.36, 10.09, 7.05], "Si97": [6.67, 4.49, 9.46], "Si98": [7.17, 0.12, 0.64], "Si99": [3.39, 0.25, 3.37], "Si100": [0.43, 0.3, 4.22], "Si101": [3.54, 2.79, 4.89], "Si102": [10.03, 8.44, 3.06], "Si103": [8.55, 6.32, 1.54], "Si104": [0.7, 2.42, 0.31], "Si105": [5.05, 2.54, 7.3], "Si106": [9.27, 5.8, 9.52], "Si107": [8.68, 0.1, 9.11], "Si108": [9.56, 8.53, 10.86], "Si109": [7.42, 9.37, 4.25], "Pb110": [1.5, 4.24, 4.89]}}, "gap_in_hse06_ev": 4.23, "gap_in_r2scan_ev": 3.28, "levels": [{"charges": "+1/0", "above_valence_edge_in_hse06_ev": 0.36, "below_conduction_edge_in_hse06_ev": 3.87, "above_valence_edge_in_r2scan_ev": -0.22, "notes_on_hse06": ["Here a carrier lies mainly on the film's atoms beyond the defect's first neighbours at charge +1, in a trap that the film has anyway or that the defect made."]}, {"charges": "0/−1", "above_valence_edge_in_hse06_ev": 2.25, "below_conduction_edge_in_hse06_ev": 1.98, "above_valence_edge_in_r2scan_ev": 1.51}, {"charges": "−1/−2", "above_valence_edge_in_hse06_ev": 2.08, "below_conduction_edge_in_hse06_ev": 2.16, "above_valence_edge_in_r2scan_ev": 1.42}, {"charges": "0/−2", "above_valence_edge_in_hse06_ev": 2.16, "below_conduction_edge_in_hse06_ev": 2.07, "above_valence_edge_in_r2scan_ev": 1.47}], "vertical_levels": [{"from_charge": "0", "to_charge": "−1", "above_valence_edge_in_hse06_ev": 3.37, "below_conduction_edge_in_hse06_ev": 0.86}, {"from_charge": "−1", "to_charge": "0", "above_valence_edge_in_hse06_ev": 1.18, "below_conduction_edge_in_hse06_ev": 3.05}, {"from_charge": "−1", "to_charge": "−2", "above_valence_edge_in_hse06_ev": 3.64, "below_conduction_edge_in_hse06_ev": 0.59}], "u_by_charge_in_hse06_ev": {"−1": -0.18}, "states_in_hse06": [{"charge": "+1", "unpaired_electrons": 1, "carriers": "some trapped elsewhere in the film", "lowest_of_the_charges_tried_at_fermi_levels": "below 0.36 eV", "formation_energy_in_r2scan_ev": 6.22, "correction_included_in_hse06_ev": 0.49, "bonds_of_the_added_Pb": "O at 2.05, N at 2.07, N at 2.08, N at 2.19, N at 2.52 Å", "atoms_with_most_spin": [{"atom": "N36", "spin": 0.84, "from_the_added_atom_angstrom": 3.5, "bonds": "Si at 1.72, Si at 1.72 Å"}], "unpaired_electrons_tried_in_either_method": [1], "starts": {"HSE06": 3, "r²SCAN": 14}, "largest_force_ev_per_angstrom": 0.02, "relaxed_positions_of_atoms_that_moved_over_0.15_angstrom": {"N2": [4.44, 1.15, 4.39], "N7": [2.77, 6.37, 3.75], "N25": [3.24, 3.69, 3.6], "N31": [2.22, 2.69, 5.74], "N38": [3.56, 8.97, 3.51], "N41": [10.56, 4.29, 4.03], "O46": [0.19, 7.95, 7.18], "O52": [1.34, 5.83, 6.3], "O55": [7.07, 1.4, 1.54], "O56": [8.64, 5.87, 3.12], "Si67": [9.81, 5.8, 4.27], "Si78": [10.4, 2.92, 3.04], "Si87": [3.89, 5.12, 3.04], "Si89": [0.0, 6.33, 7.02], "Si90": [3.35, 7.76, 4.65], "Si101": [3.67, 2.65, 4.85], "Pb110": [1.58, 4.43, 4.82]}}, {"charge": "0", "unpaired_electrons": 0, "lowest_of_the_charges_tried_at_fermi_levels": "above 0.36 eV and below 2.16 eV", "formation_energy_in_r2scan_ev": 6.0, "bonds_of_the_added_Pb": "N at 2.06, N at 2.07, O at 2.08, N at 2.18, N at 2.58 Å", "unpaired_electrons_tried_in_either_method": [0], "starts": {"HSE06": 1, "r²SCAN": 13}, "largest_force_ev_per_angstrom": 0.035, "relaxed_positions_of_atoms_that_moved_over_0.15_angstrom": {"N2": [4.44, 1.15, 4.39], "N7": [2.78, 6.39, 3.74], "N25": [3.26, 3.7, 3.6], "N31": [2.24, 2.69, 5.74], "N38": [3.58, 8.98, 3.5], "N41": [10.51, 4.26, 4.03], "O46": [0.2, 7.93, 7.18], "O52": [1.32, 5.79, 6.26], "O55": [7.05, 1.4, 1.56], "O56": [8.63, 5.89, 3.12], "Si67": [9.81, 5.79, 4.26], "Si87": [3.88, 5.14, 3.04], "Si89": [0.01, 6.31, 7.01], "Si101": [3.68, 2.66, 4.86], "Pb110": [1.53, 4.37, 4.76]}}, {"charge": "−1", "unpaired_electrons": 1, "carriers": "on or beside the defect", "formation_energy_in_r2scan_ev": 7.51, "correction_included_in_hse06_ev": 0.09, "bonds_of_the_added_Pb": "N at 2.13, O at 2.18, N at 2.19, N at 2.40 Å", "atoms_with_most_spin": [{"atom": "Pb110", "spin": 0.28}, {"atom": "N41", "spin": 0.25, "from_the_added_atom_angstrom": 2.2, "bonds": "Si at 1.67, Si at 1.72, Pb at 2.19 Å"}, {"atom": "N25", "spin": 0.12, "from_the_added_atom_angstrom": 2.4, "bonds": "Si at 1.64, Si at 1.65, Pb at 2.40 Å"}], "unpaired_electrons_tried_in_either_method": [1], "starts": {"HSE06": 1, "r²SCAN": 12}, "largest_force_ev_per_angstrom": 0.04, "relaxed_positions_of_atoms_that_moved_over_0.15_angstrom": {"N2": [4.44, 1.14, 4.41], "N7": [2.87, 6.44, 3.68], "N25": [3.38, 3.63, 3.51], "N31": [2.24, 2.67, 5.71], "N41": [10.31, 4.16, 4.1], "N44": [8.83, 2.92, 2.18], "O46": [0.17, 7.97, 7.2], "O52": [1.36, 5.83, 6.41], "O55": [6.94, 1.39, 1.56], "O56": [8.6, 5.93, 3.13], "Si67": [9.78, 5.74, 4.27], "Si78": [10.38, 2.84, 3.0], "Si87": [3.91, 5.11, 3.03], "Si89": [0.02, 6.34, 7.05], "Si101": [3.67, 2.67, 4.83], "Pb110": [1.49, 4.42, 4.76]}}, {"charge": "−2", "unpaired_electrons": 0, "carriers": "on or beside the defect", "lowest_of_the_charges_tried_at_fermi_levels": "above 2.16 eV", "formation_energy_in_r2scan_ev": 8.93, "correction_included_in_hse06_ev": 0.66, "bonds_of_the_added_Pb": "N at 2.22, N at 2.29, N at 2.46 Å", "unpaired_electrons_tried_in_either_method": [0, 2], "starts": {"HSE06": 1, "r²SCAN": 17}, "largest_force_ev_per_angstrom": 0.007, "relaxed_positions_of_atoms_that_moved_over_0.15_angstrom": {"N2": [4.45, 1.19, 4.35], "N13": [9.09, 5.31, 0.4], "N24": [10.56, 5.61, 8.85], "N25": [3.25, 3.74, 3.6], "N31": [2.18, 2.58, 5.68], "N35": [9.65, 5.89, 6.16], "N39": [1.53, 3.83, 10.47], "N41": [10.59, 4.26, 4.07], "O46": [0.05, 8.05, 7.06], "O52": [1.55, 6.11, 7.58], "O55": [7.07, 1.41, 1.61], "O56": [8.66, 5.94, 3.2], "O66": [2.26, 3.94, 8.1], "Si68": [1.41, 5.09, 9.04], "Si81": [2.16, 2.56, 7.32], "Si87": [3.88, 5.13, 3.04], "Si89": [-0.02, 6.43, 7.33], "Si104": [0.68, 2.56, 0.23], "Si106": [9.12, 5.8, 9.67], "Pb110": [1.64, 4.68, 5.2]}}]}